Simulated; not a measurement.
{"formula": "Na2ZrSnSe4", "space_group": "P2/m", "property": "electric field gradients and quadrupole couplings", "method": {"name": "r²SCAN+rVV10", "program": "dft", "known_error": "In our tests on 74 crystals, 83 quadrupole couplings of various elements lay typically 10% from the measured ones, and within 25% four times in five, though small ones can be far off."}, "notes": ["The gradients are for atoms at rest. Vzz is the tensor's principal value of largest size. A coupling is the size of eQVzz/h, for the isotope's tabulated quadrupole moment Q (Stone, IAEA, INDC(NDS)-0833, 2021). A site's number counts its element's sites in the structure's order.", "Spin–orbit coupling is left out, which can move the gradients at and beside Sn. In our tests it moved some heavy elements' by next to nothing, and Bi's in Bi₂Se₃ by over half."], "caution": "Some of these results are doubtful; see the notes after them.", "values": {"sites": {"Na1": {"Vzz_1e21_V_per_m2": -0.21, "asymmetry": 0.96, "Vzz_axis": "at 45° to its shortest bond (to Se)", "isotope": "23Na", "quadrupole_coupling_size_MHz": 0.518, "highest_NQR_line_MHz": 0.296}, "Na2": {"Vzz_1e21_V_per_m2": 0.14, "asymmetry": 0.95, "Vzz_axis": "along b", "isotope": "23Na", "quadrupole_coupling_size_MHz": 0.345, "highest_NQR_line_MHz": 0.197}, "Zr": {"Vzz_1e21_V_per_m2": -6.38, "asymmetry": 0.13, "isotope": "91Zr", "quadrupole_coupling_size_MHz": 27.1, "highest_NQR_line_MHz": 8.12}, "Sn": {"Vzz_1e21_V_per_m2": 1.96, "asymmetry": 0.0}, "Se1": {"Vzz_1e21_V_per_m2": -3.35, "asymmetry": 0.97}, "Se2": {"Vzz_1e21_V_per_m2": -6.23, "asymmetry": 0.68}}}, "structure": {"cell": {"a": 7.119, "b": 4.013, "c": 7.214, "beta": 108.25}, "sites": [["Na", "1a", 0, 0, 0], ["Na", "1f", 0, 0.5, 0.5], ["Zr", "1e", 0.5, 0.5, 0], ["Sn", "1g", 0.5, 0, 0.5], ["Se", "2m", 0.2768, 0, 0.7745], ["Se", "2n", 0.2699, 0.5, 0.2327]], "relaxed_in": "r²SCAN+rVV10", "starting_structure": "a calculated one from the Alexandria database"}, "ground_state": {"method": "r²SCAN+rVV10", "program": "dft", "energy_above_hull_meV_per_atom": 32, "magnetic_order": "none"}, "notes_on_the_results": {"notes": ["At Zr, Sn, Se1 and Se2, a coarser mesh of k-points may change the gradient by up to a quarter, or by 0.04 × 10²¹ V/m² where it is small.", "Where the asymmetry is near 1, Vzz's sign and axis say little.", "The remaining notes are on the crystal's structure and ground state.", "The ground state's bands, in r²SCAN+rVV10, touch or overlap only slightly, and that functional can close a real gap."]}, "run_times": {"this_property": ["r²SCAN+rVV10 single point with electric field gradients, 2 runs (8 atoms): 23 s (972 k-points) and 51 s (1,920 k-points) on 16 vCPUs (Intel Xeon)."]}}